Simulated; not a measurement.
{"formula": "LiRuF6", "space_group": "R-3", "property": "magnetic ground state among collinear orders", "method": {"name": "r²SCAN", "program": "dft", "known_error": "On insulators without a U in our tests, it told rightly whether a magnet has a net moment or is an antiferromagnet in 124 of 135, missed measured ordered moments by 0.4 μB on average, and gave an order to 9 of 22 that really have none. Its competing phases and elements may have used one too. Put on one zero, their energies agreed within 0.13 meV per atom in nine of ten, but about one magnetic run in fifty ended in another state."}, "notes": ["The moments are spins alone, and a site's is that within a sphere whose radius is about 0.4 of its atom's shortest bond. That holds only a third to three quarters of a 4d or 5d ion's spin."], "caution": "Some of these results are doubtful; see the notes after them.", "values": {"magnetic_order": "antiferromagnetic", "kind_of_order_is_decided_in_this_method": true, "net_moment_μB_per_formula_unit": 0.0, "site_moments_μB": {"Ru": [1.62, -1.62], "F": [0.12, -0.12]}, "list_of_orders": [{"order": "the ground state's order (spins opposed in 2/3 of the Ru–Ru pairs at 5.03 Å and 2/3 at 5.36 Å)", "energy_meV_per_magnetic_atom": -3.0}, {"order": "spins opposed in none of the Ru–Ru pairs at 5.03 Å and all at 5.36 Å", "energy_meV_per_magnetic_atom": -2.3}, {"order": "spins opposed in 2/3 of the Ru–Ru pairs at 5.03 Å and 1/3 at 5.36 Å", "energy_meV_per_magnetic_atom": -2.3}, {"order": "parallel spins", "energy_meV_per_magnetic_atom": 0}]}, "structure": {"cell": {"a": 5.026, "c": 13.505}, "sites": [["Li", "3a", 0, 0, 0], ["Ru", "3b", 0, 0, 0.5], ["F", "18f", 0.0141, 0.3831, 0.2467]], "relaxed_in": "r²SCAN", "starting_structure": "a calculated one from the Materials Project"}, "ground_state": {"method": "r²SCAN", "program": "dft", "energy_above_hull_meV_per_atom": 0}, "notes_on_the_results": {"notes": ["By their coarse meshes of k-points, the list's energies can be several meV off.", "Spins are opposed in 2/3 of the Ru–Ru pairs at 5.03 Å and in 2/3 at 5.36 Å. The spins form alternating (012) layers, 3.7 Å apart.", "This is the lowest state found from five collinear starts. The list's distances and energies, per Ru, are from rougher runs with fewer k-points, on the structure relaxed from parallel spins. With the full k-points, and relaxed only where that promised a gain, this state lies 3.0 meV per Ru below parallel spins. Relaxing this order promised next to no gain, so its structure is the one to which the parallel start relaxed. The list leaves out the state without moments, which lies at +1567.", "Without a U, the gap in r²SCAN of a compound with moments on an open d shell can be several times too narrow.", "The ground state leaves out spin–orbit coupling, which is strong on Ru, and can change or remove the moments, and with them the order and any gap."]}}